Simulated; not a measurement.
{"formula": "C15H14BrNO", "space_group": "P1", "property": "orbital make-up of the electronic states", "method": {"name": "r²SCAN+rVV10, with Löwdin's projections of the states", "program": "our DFT code", "known_error": "In our tests on 61 crystals, our DFT code and VASP agreed within 0.05 eV on a centre and 1 point on a share nine times in ten, but another choice of orbitals often changes a share by 10 to 60% of itself, and typically moves a centre by 0.1 eV, or by 0.3 for an early metal's d and 0.7 for a metal's p."}, "notes": ["Our DFT code projects the states on free atoms' orbitals, made orthogonal by Löwdin's method, and our own script averages over energy, so counts and shares are approximate.", "A shell's centre is the mean energy of the middle 80% of its filled states, over all its element's atoms, and its marks are the means around their 10% and 90% points. Its count includes its share of the bonds, so a formally empty shell has one too.", "Energies are from the valence-band top, and states are counted down to −12 eV. A shell may have gaps between its marks, so its centre is a mean and needn't be a level. Weight in a distant band can pull a mark far out, and the centre too.", "The shares of the highest filled and the lowest empty state are means over any states that are degenerate with them. Those within 0.3 eV can differ, since a flatter band nearby can outweigh that state.", "The rest of the states lies in shells that aren't named, such as most elements' outer s, or in no orbital, as between the atoms.", "These states are calculated without spin–orbit coupling, which would split Br 4p.", "The remaining notes are on the crystal's structure and ground state.", "In a crystal of molecules, the gap in r²SCAN+rVV10 was typically 35 to 45% narrower than by G₀W₀ in our tests."], "caution": "Some of these results are doubtful; see the notes after them.", "structure": {"cell": {"a": 7.862, "b": 8.359, "c": 10.155, "alpha": 86.48, "beta": 83.74, "gamma": 70.1}, "sites": [["C", "1a", 0, 0, 0], ["C", "1a", 0.0192, 0.12, 0.557], ["C", "1a", 0.0346, 0.6016, 0.1678], ["C", "1a", 0.105, 0.7608, 0.7999], ["C", "1a", 0.1309, 0.6139, 0.3836], ["C", "1a", 0.1487, 0.6405, 0.2462], ["C", "1a", 0.1845, 0.9084, 0.9694], ["C", "1a", 0.2349, 0.7891, 0.869], ["C", "1a", 0.3233, 0.9352, 0.0406], ["C", "1a", 0.3461, 0.1898, 0.3027], ["C", "1a", 0.3725, 0.7162, 0.4132], ["C", "1a", 0.4092, 0.0552, 0.2141], ["C", "1a", 0.4044, 0.3457, 0.9672], ["C", "1a", 0.4386, 0.3212, 0.8313], ["C", "1a", 0.4616, 0.225, 0.3806], ["C", "1a", 0.4712, 0.7409, 0.5253], ["C", "1a", 0.5244, 0.394, 0.032], ["C", "1a", 0.5905, 0.3423, 0.7592], ["C", "1a", 0.5926, 0.9539, 0.2089], ["C", "1a", 0.6449, 0.1237, 0.3734], ["C", "1a", 0.6778, 0.4186, 0.9622], ["C", "1a", 0.71, 0.9874, 0.2871], ["C", "1a", 0.7092, 0.3916, 0.8258], ["C", "1a", 0.8074, 0.4647, 0.0308], ["C", "1a", 0.8691, 0.9744, 0.9316], ["C", "1a", 0.8818, 0.5145, 0.3624], ["C", "1a", 0.901, 0.5355, 0.2241], ["C", "1a", 0.9234, 0.8549, 0.8324], ["C", "1a", 0.9367, 0.0602, 0.4511], ["C", "1a", 0.9947, 0.5524, 0.4411], ["H", "1a", 0.0487, 0.6271, 0.0619], ["H", "1a", 0.1447, 0.6701, 0.721], ["H", "1a", 0.1642, 0.0481, 0.5529], ["H", "1a", 0.2492, 0.6929, 0.1998], ["H", "1a", 0.2035, 0.267, 0.3076], ["H", "1a", 0.3053, 0.8374, 0.3629], ["H", "1a", 0.2871, 0.3249, 0.0216], ["H", "1a", 0.3777, 0.717, 0.8449], ["H", "1a", 0.3782, 0.8264, 0.5986], ["H", "1a", 0.4123, 0.3291, 0.449], ["H", "1a", 0.4646, 0.8685, 0.0024], ["H", "1a", 0.4663, 0.6303, 0.3395], ["H", "1a", 0.5023, 0.4102, 0.1382], ["H", "1a", 0.538, 0.6197, 0.5753], ["H", "1a", 0.5743, 0.7958, 0.4855], ["H", "1a", 0.6174, 0.3169, 0.6543], ["H", "1a", 0.6455, 0.8445, 0.1458], ["H", "1a", 0.7267, 0.0469, 0.9543], ["H", "1a", 0.8296, 0.4073, 0.7716], ["H", "1a", 0.8504, 0.9054, 0.2813], ["H", "1a", 0.7779, 0.4638, 0.4056], ["H", "1a", 0.9308, 0.4683, 0.9701], ["H", "1a", 0.9462, 0.9273, 0.4697], ["H", "1a", 0.9566, 0.1013, 0.6553], ["H", "1a", 0.961, 0.0922, 0.0778], ["H", "1a", 1.0038, 0.0722, 0.3521], ["H", "1a", 0.9805, 0.5359, 0.548], ["H", "1a", 1.0041, 0.254, 0.5411], ["O", "1a", 0.2371, 0.6448, 0.4683], ["O", "1a", 0.7486, 0.1642, 0.4548], ["N", "1a", 0.2796, 0.031, 0.1414], ["N", "1a", 0.7787, 0.4933, 0.1551], ["Br", "1a", 0.2739, 0.2542, 0.7429], ["Br", "1a", 0.7421, 0.8268, 0.7357]], "relaxed_in": "r²SCAN+rVV10", "starting_structure": "a measured one from the Crystallography Open Database"}, "values": {"filled_shells": {"C 2p": {"electrons_per_atom": 2.8, "centre_eV": -5.23, "lower_mark_eV": -9.7, "upper_mark_eV": -1.5}, "H 1s": {"electrons_per_atom": 0.7, "centre_eV": -6.0, "lower_mark_eV": -10.4, "upper_mark_eV": -3.1}, "O 2p": {"electrons_per_atom": 4.4, "centre_eV": -4.98, "lower_mark_eV": -9.6, "upper_mark_eV": -1.4}, "N 2p": {"electrons_per_atom": 3.5, "centre_eV": -3.73, "lower_mark_eV": -9.0, "upper_mark_eV": -1.0}, "Br 4p": {"electrons_per_atom": 5.0, "centre_eV": -2.89, "lower_mark_eV": -6.1, "upper_mark_eV": -1.5}}, "shares_within_0.3_eV_of_the_valence_band_top_percent": {"C 2p": 72, "O 2p": 15, "N 2p": 7, "Br 4p": 3, "H 1s": 2, "the rest": 1}, "shares_within_0.3_eV_of_the_conduction_band_bottom_percent": {"C 2p": 74, "N 2p": 18, "Br 4p": 2, "O 2p": 2, "H 1s": 1, "the rest": 4}, "shares_of_the_highest_filled_state_percent": {"C 2p": 73, "O 2p": 14, "N 2p": 8, "Br 4p": 3, "H 1s": 2, "the rest": 2}, "shares_of_the_lowest_empty_state_percent": {"C 2p": 73, "N 2p": 18, "Br 4p": 2, "H 1s": 1, "O 2p": 1, "the rest": 5}}, "ground_state": {"method": "r²SCAN+rVV10", "program": "our DFT code", "energy_above_hull_meV_per_atom": 235, "magnetic_order": "none"}, "notes_on_the_results": {"notes": ["What a shell has below the lowest energy that is counted, as in the 2s bands of N, O and F, is left out, so its count can be short. That limit may run through a band here, so the marks and centres of H 1s may depend on it.", "The remaining notes are on the crystal's structure and ground state.", "Its volume ends 7% smaller than in the measured structure from which it began. The calculation leaves out thermal and zero-point expansion."]}, "run_times": {"this_property": ["Our DFT code, r²SCAN+rVV10 single point with density of states (64 atoms, 48 k-points, 336-point k-mesh for the density of states): 6.7 min on 16 vCPUs (Intel Xeon)."]}}